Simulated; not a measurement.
{"formula": "Ba4SrO5", "space_group": "I4/m", "property": "point defect", "of": {"defect": "V on Sr's site"}, "method": {"name": "HSE06 supercell at one k-point, with the atoms held where r²SCAN left them after a search in PBEsol, and corrected for its size", "program": "VASP 6.6.1, with our DFT code for the band gap and the permittivities, and pydefect 0.10.1 for the correction", "known_error": "Twelve levels of V to Ni in five semiconductors, none an oxide or halide, lay 0.2 eV too near the valence band on average and up to 0.75."}, "notes": ["Charges from +3 to +1 were calculated, in a supercell of 50 atoms whose images lie 10.2 Å apart. There, at one mean-value k-point, away from Γ, VASP relaxed 13 defect structures with PBEsol, and then, with r²SCAN, the best at each charge that the defect held. A relaxation stops, often at its first step in the second functional, once it is predicted to gain under 4 meV more in the first or 8 meV in the second, and that gain is counted. One that runs out of steps may have up to 50 meV left. The size correction (after Kumagai and Oba) uses a static permittivity of 44 to 67 by axis.", "Where V has a partly filled d or f shell, its levels are less sure, since its structures and spins are r²SCAN's, and a hybrid too can misplace such a shell.", "The remaining notes are on the crystal's structure and ground state.", "The gap in r²SCAN is typically 20 to 30% too narrow, by our tests."], "caution": "Some of these results are doubtful; see the notes after them.", "structure": {"cell": {"a": 8.648, "c": 5.472}, "sites": [["Ba", "8h", 0.2024, 0.3985, 0], ["Sr", "2a", 0, 0, 0], ["O", "2b", 0, 0, 0.5], ["O", "8h", 0.0953, 0.7137, 0]], "relaxed_in": "r²SCAN", "starting_structure": "a calculated one from the Alexandria database"}, "values": {"host_band_gap_eV": 3.49, "stable_charges": [3, 2, 1, 0], "further_charges_may_be_stable": true, "transition_levels": [{"charges": "+3/+2", "above_valence_band_eV": 0.48, "below_conduction_band_eV": 3.01}, {"charges": "+2/+1", "above_valence_band_eV": 3.09, "below_conduction_band_eV": 0.4}, {"charges": "+1/0", "above_valence_band_eV": null, "below_conduction_band_eV": null}]}, "ground_state": {"method": "r²SCAN", "program": "our DFT code", "energy_above_hull_meV_per_atom": 15, "magnetic_order": "none"}, "notes_on_the_results": {"notes": ["VASP then ran HSE06 on three of the defect's structures and on the perfect cell, with the atoms held. Those are the states that were stable in r²SCAN or might become so, and the hybrid hasn't tested any other charge. The valence-band top is the perfect cell's highest level, moved by r²SCAN's step from its k-point to the true top, and the gap of 3.5 eV is HSE06's by our DFT code.", "As the Fermi level rises through the gap, the defect's charge goes from +3 to +2, then +1, then 0. (+3/+2) lies 0.48 eV above the valence-band top and 3.01 eV below the conduction-band bottom. (+2/+1) lies 3.09 eV above the valence-band top and 0.40 eV below the conduction-band bottom. (+1/0) isn't settled: at a charge of 0, a further electron may well be held like the one before it, but this method can't show by how much. It isn't known whether the defect can turn negative.", "Counting from the valence-band top, the study from r²SCAN's energies, in the same gap, has (+3/+2) at 1.26 eV; (+2/+1) at 3.32 eV; (+1/0) not settled.", "At a charge of +3, it has 6 O at 1.93 to 1.98 Å, where Sr had 6 O at 2.61 to 2.74 Å, and 6 O atoms have moved 0.6 to 0.8 Å towards the defect's site. At a charge of +2, with one unpaired electron and 91% of the atoms' spin on one V, it has 4 O at 1.81 to 1.85 Å, where Sr had 6 O at 2.61 to 2.74 Å (of which 2 O are now 3.52 to 3.65 Å away), and lies 0.6 Å off the site, and 2 O atoms have moved 0.9 Å towards the defect's site. At a charge of +1, with two unpaired electrons and 98% of the atoms' spin on one V, it has 5 O at 1.92 to 2.31 Å, where Sr had 6 O at 2.61 to 2.74 Å (of which 1 O is now 3.50 Å away), and lies 0.4 Å off the site.", "Places off the site weren't searched at a charge of +3, and so small an ion may lie lower at one. Only the nearest neighbours are listed, so longer bonds may be left out.", "HSE06 often makes so wide a gap too narrow, by a few tenths of an eV or, in the widest, by over 2 eV, so levels may lie further from one edge or both than is given, and one just inside the true gap may be missed."]}, "run_times": {"this_property": ["Our DFT code, r²SCAN single point (10 atoms, 45 k-points): 5 s on 4 vCPUs (AMD EPYC).", "Our DFT code, HSE06 single point with band energies (10 atoms, 45 k-points, bands at 2 k-points): 31 s on 16 vCPUs (AMD EPYC).", "Our DFT code, r²SCAN single point with band energies (10 atoms, 6×6×6 k-mesh, bands at 4 k-points): 8 s on 4 vCPUs (AMD EPYC).", "Our DFT code, r²SCAN DFPT Γ-point phonons, permittivity and Born charges with their ground state (10 atoms, 96 k-points, further k-points of its own for the field's response): 28 s on 16 vCPUs (AMD EPYC).", "pydefect, finite-size charge corrections, 20 runs: 2 to 3 s each on 4 vCPUs (AMD EPYC), summing to 56 s.", "Its runs, timed or not, include those on the perfect crystal, and the semilocal search for the defect's structures."]}}